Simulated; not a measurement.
{"formula": "K4CdAs2", "space_group": "R-3m", "property": "orbital make-up of the electronic states", "method": {"name": "r²SCAN+rVV10, with Löwdin's projections of the states", "program": "our DFT code", "known_error": "In our tests on 61 crystals, our DFT code and VASP agreed within 0.05 eV on a centre and 1 point on a share nine times in ten, but another choice of orbitals often changes a share by 10 to 60% of itself, and typically moves a centre by 0.1 eV, or by 0.3 for an early metal's d and 0.7 for a metal's p."}, "notes": ["Our DFT code projects the states on free atoms' orbitals, made orthogonal by Löwdin's method, and our own script averages over energy, so counts and shares are approximate.", "A shell's centre is the mean energy of the middle 80% of its filled states, over all its element's atoms, and its marks are the means around their 10% and 90% points. Its count includes its share of the bonds, so a formally empty shell has one too.", "In our tests against measurement (in arXiv:1505.05245 and arXiv:2007.11150), r²SCAN put the d states of Zn and Cd 1.6 to 3.2 eV too high.", "Energies are from the valence-band top, and states are counted down to −17 eV. A shell may have gaps between its marks, so its centre is a mean and needn't be a level. Weight in a distant band can pull a mark far out, and the centre too.", "The shares of the highest filled and the lowest empty state are means over any states that are degenerate with them. Those within 0.3 eV can differ, since a flatter band nearby can outweigh that state."], "caution": "Some of these results are doubtful; see the notes after them.", "values": {"filled_shells": {"K 3p": {"electrons_per_atom": 6.0, "centre_eV": -14.4, "lower_mark_eV": -14.6, "upper_mark_eV": -14.2}, "Cd 4d": {"electrons_per_atom": 9.9, "centre_eV": -8.43, "lower_mark_eV": -9.1, "upper_mark_eV": -8.0}, "As 4s": {"electrons_per_atom": 1.8, "centre_eV": -9.14, "lower_mark_eV": -10.2, "upper_mark_eV": -6.9}, "As 4p": {"electrons_per_atom": 4.7, "centre_eV": -0.75, "lower_mark_eV": -2.3, "upper_mark_eV": -0.1}}, "shares_within_0.3_eV_of_the_valence_band_top_percent": {"As 4p": 92, "Cd 4d": 1, "the rest": 7}, "shares_within_0.3_eV_of_the_conduction_band_bottom_percent": {"As 4s": 18, "As 4p": 16, "Cd 4d": 1, "the rest": 64}, "shares_of_the_highest_filled_state_percent": {"As 4p": 95, "Cd 4d": 1, "the rest": 4}, "shares_of_the_lowest_empty_state_percent": {"As 4s": 20, "As 4p": 10, "Cd 4d": 2, "the rest": 69}}, "structure": {"cell": {"a": 5.74, "c": 27.667}, "sites": [["K", "6c", 0, 0, 0.208], ["K", "6c", 0, 0, 0.391], ["Cd", "3a", 0, 0, 0], ["As", "6c", 0, 0, 0.0895]], "relaxed_in": "r²SCAN+rVV10", "starting_structure": "a measured one from the Crystallography Open Database"}, "ground_state": {"method": "r²SCAN+rVV10", "program": "our DFT code", "energy_above_hull_meV_per_atom": 0, "magnetic_order": "none"}, "notes_on_the_results": {"notes": ["The highest energy at which K 3p holds most of the states is −14.19 eV, and the next band begins 3.95 eV above that.", "The rest of the states lies in shells that aren't named, such as most elements' outer s, or in no orbital, as between the atoms. At the conduction-band bottom it is so large that the named shells are a poor description. Most metals' empty p shells aren't projected on, so their neighbours' counts and shares take in part of that weight.", "The remaining notes are on the crystal's structure and ground state.", "At its size, the gap in r²SCAN+rVV10 is typically 20 to 40% too narrow, by our tests, and can be under half the real one."]}, "run_times": {"this_property": ["Our DFT code, r²SCAN+rVV10 single point with density of states (7 atoms, 6×6×6 k-mesh, 12×12×12 k-mesh for the density of states): 21 s on 16 vCPUs (AMD EPYC)."]}}